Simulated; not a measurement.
{"formula": "BaMgNiF6", "space_group": "P-31c", "property": "Bader charges", "method": {"name": "r²SCAN+U (U = 2.4 eV on Ni), with Bader's analysis of the density", "program": "our DFT code", "known_error": "In our tests on over 100 crystals, our DFT code's and VASP's mean charges of an element differed by 0.01 e in the median, and by about 0.3 e at most, in perchlorates, where our DFT code's match a calculation with all the electrons."}, "notes": ["A Bader charge is not an oxidation state: in a salt it's usually smaller, and in an alloy it also counts how the atoms share the space.", "Our own script averages the atoms' charges, and gives any maximum of the density on a bond between two like atoms of a non-metal or metalloid to those atoms.", "The remaining notes are on the crystal's structure and ground state.", "In our tests on five chlorides and bromides, the gap in r²SCAN with a U was up to 1.5 eV too narrow. We have tested no fluoride, whose gap may be several eV too narrow.", "r²SCAN+U can choose the wrong magnetic order, or give one to a crystal that really has none."], "caution": "The crystal's structure or ground state is in some doubt; see the notes after the results.", "structure": {"cell": {"a": 5.296, "c": 11.162}, "sites": [["Ba", "2b", 0, 0, 0], ["Mg", "2c", "1/3", "2/3", 0.25], ["Ni", "2d", "2/3", "1/3", 0.25], ["F", "12i", 0.0032, 0.3791, 0.1502]], "relaxed_in": "r²SCAN+U (U = 2.4 eV on Ni)", "starting_structure": "a calculated one from the Alexandria database"}, "values": {"mean_charges_e": {"Ba": 1.77, "Mg": 1.79, "Ni": 1.48, "F": -0.84}, "mean_basin_volumes_Å3": {"Ba": 26.0, "Mg": 4.5, "Ni": 8.8, "F": 15.8}}, "ground_state": {"method": "r²SCAN+U", "program": "our DFT code", "energy_above_hull_meV_per_atom": 28, "magnetic_order": "ferromagnetic", "kind_of_order_is_decided_in_this_method": false}, "notes_on_the_results": {"notes": ["The remaining notes are on the crystal's structure and ground state.", "The magnetic order is undecided, since the lowest states are too close to rank with confidence."]}, "run_times": {"this_property": ["Our DFT code, r²SCAN+U single point with Bader charges (18 atoms, 196 k-points, spin-polarised): 22 s on 16 vCPUs (AMD EPYC)."]}}